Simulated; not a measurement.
{"formula": "C10H7BrN2", "space_group": "P2_1/c", "property": "effective masses", "method": {"name": "r²SCAN+rVV10 without spin–orbit coupling or phonons, as the bare bands' conductivity masses, averaged over each edge's carriers at 300 K", "program": "The DFT code and BoltzTraP2 26.3.1"}, "notes": ["A carrier's mass is the harmonic mean over directions.", "The distance to the next band is the least at one k-point, among the states within 0.1 eV of the edge.", "A density-of-states mass gives the effective density of states at 300 K, and can lie under the conductivity mass where a band isn't parabolic.", "Spin–orbit coupling splits a degenerate valence top, and can make the holes' density-of-states mass lighter.", "Values are capped at 50 mₑ. A heavier mass is only rough, and the interpolation's noise can make it far too light.", "Coordinates of k are in the reciprocal axes of the conventional cell.", "The remaining notes are on the crystal's structure and ground state.", "In a crystal of molecules, the gap in r²SCAN+rVV10 was typically 35 to 45% narrower than by G₀W₀ in our tests."], "values": {"electron_mass_mₑ": 3.0, "electron_masses_by_direction_mₑ": {"along b": 2.8, "at 20° from [10−1]": 3.0, "at 9° from [101]": 3.3}, "electron_density_of_states_mass_mₑ": 2.8, "effective_density_of_conduction_states_at_300_K_per_cm3": 1.1e+20, "conduction_bottom_at": "Γ", "distance_to_the_next_conduction_band_eV": 0.02, "hole_mass_mₑ": 20, "hole_masses_by_direction_mₑ": {"at 9° from [10−1]": 11, "along [101]": 20, "along b": "over 50"}, "hole_density_of_states_mass_mₑ": 13, "effective_density_of_valence_states_at_300_K_per_cm3": 1.1e+21, "valence_top_at": "zone-boundary point k = (0, 0.5, 0.5)", "distance_to_the_next_valence_band_eV": 0.0}, "structure": {"cell": {"a": 8.308, "b": 10.783, "c": 9.85, "beta": 106.39}, "sites": [["C", "4e", 0.0434, 0.2127, 0.0611], ["C", "4e", 0.0384, 0.0973, 0.8695], ["C", "4e", 0.0565, 0.0217, 0.7595], ["C", "4e", 0.0804, 0.0133, 0.3501], ["C", "4e", 0.128, 0.637, 0.6384], ["C", "4e", 0.145, 0.1482, 0.9979], ["C", "4e", 0.2413, 0.5299, 0.8549], ["C", "4e", 0.2672, 0.6065, 0.7503], ["C", "4e", 0.331, 0.1356, 0.0594], ["C", "4e", 0.4247, 0.2087, 0.9831], ["H", "4e", 0.0635, 0.0731, 0.4332], ["H", "4e", 0.0761, 0.2386, 0.6608], ["H", "4e", 0.2185, 0.7493, 0.5003], ["H", "4e", 0.3461, 0.5029, 0.9431], ["H", "4e", 0.368, 0.1663, 0.1699], ["H", "4e", 0.3718, 0.0391, 0.0593], ["H", "4e", 0.3908, 0.6406, 0.7535], ["N", "4e", 0.1194, 0.7061, 0.5201], ["N", "4e", 0.4973, 0.2323, 0.422], ["Br", "4e", 0.2726, 0.5329, 0.2529]], "relaxed_in": "r²SCAN+rVV10", "starting_structure": "a measured one from the Crystallography Open Database"}, "ground_state": {"method": "r²SCAN+rVV10", "program": "dft", "energy_above_hull_meV_per_atom": 294, "magnetic_order": "none"}, "notes_on_the_results": {"notes": ["Holes, whose edge lies at the zone-boundary point k = (0, 0.5, 0.5): 11.4 mₑ at 9° from [10−1], 20.5 along [101] and 59 along b, with a harmonic mean of 19.5. Their density-of-states mass, with all bands and valleys, is 12.7 mₑ. Two bands meet at the edge, to within 5 meV.", "The remaining notes are on the crystal's structure and ground state.", "Its volume ends 7% smaller than in the measured structure from which it began. The calculation leaves out thermal and zero-point expansion."], "on_the_method": {"known_error": "We have no test on crystals of molecules or on bands as narrow as its electrons' and holes', whose masses depend strongly on the functional, and whose real carriers often hop as small polarons."}}, "run_times": {"this_property": ["r²SCAN+rVV10 single point with band energies, 5 runs (80 atoms, 16 k-points): from 13 s (bands at 26 k-points) to 2.3 min (bands at 320 k-points) on 16 vCPUs, summing to 5.4 min.", "BoltzTraP2, band interpolation and Boltzmann transport (80 atoms, 8 bands, 275 irreducible k-points): 3 s on 4 vCPUs (AMD EPYC).", "Together these used 86 vCPU-minutes."]}}